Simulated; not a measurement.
{"conductor": "Cu (fcc)", "boundary": "Σ51 (551)[1-10] symmetric tilt boundary", "disorientation_deg": 16.1, "series": ["The resistance of grain boundaries in Cu (fcc): symmetric tilt about [1-10]", "The resistance of the Σ51 (551)[1-10] symmetric tilt boundary in cubic conductors"], "method": "Landauer transmission at zero bias between two semi-infinite perfect crystals, from plane-wave PAW DFT in our DFT code, in r²SCAN, PBEsol and LAK (the meta-GGA of Lebeda, Aschebrock and Kümmel), all on one structure. The junction's potential comes from a slab of 96 atoms, with about 15 Å or more of each crystal, k-points that span 38 Å or more, a Gaussian smearing of 0.1 eV and no search for lower electronic states. The program then solved that slab again with Fermi–Dirac occupations at 300 K, on k-points that it chose for an error of 1% in the resistance (211 inequivalent ones in r²SCAN, where the table of runs counts the first run's). Each crystal's potential comes from a bulk run of its own. The plane waves fade out smoothly around 450 eV in r²SCAN, 360 eV in PBEsol and 570 eV in LAK. The conductance per area, G, is averaged over the electrons' energies at 300 K, with the atoms at rest, and is summed over 1,179 inequivalent k-points in r²SCAN, which the program refined. With G₁ and G₂ the perfect crystals' ballistic conductances, the specific resistance is 1/G − (1/G₁ + 1/G₂)/2, a formula that takes the arriving electrons' directions to be randomised. 1 fΩ m² is 10⁻¹⁵ Ω m².", "structure_found_by": "The clean boundary is flat, ordered and at 0 K. 1,598 trials on interatomic potentials, ranked by the learned potential PET-MAD, proposed its forms. r²SCAN relaxed the best in a periodic bicrystal, whose boundaries are about 12 Å apart, and this is the lowest that ended soundly, or the simplest that ties with it. It was then set between two perfect crystals at r²SCAN's lattice, which were held at the offset of that bicrystal's grains, and r²SCAN relaxed the 18 Å between them again, in a slab with about 7 Å or more of each.", "tests": "On 15 ordered grain boundaries in 11 conductors, 25 Å of each crystal in the slab changed the resistance by at most 0.5%. Relaxing a region about 10 Å thicker around each of those boundaries changed its resistance by at most 2%. As a second code, SIESTA with TBtrans repeated 200 of our smaller ordered boundaries in PBEsol, on the same structures and by the same formula. Of those, 95 had a guest, and 183 were drawn at random. It gave no result on 2 more. Our DFT code's whole resistance differed from SIESTA's by a median 1.3%, and by at most 20%.", "lab_check": "This method missed its lab check. As a share of what measured polycrystals show for each boundary crossed, which is itself uncertain by up to twofold, the median resistance of clean coincidence boundaries was about 90% in Al, 20% in Cu and 20% in Ni. Against less certain measurements it was about 50% in Au and 80% in Mo. Aluminium's coherent twin resisted 9 times as much as in its one measurement, in each of two programs. Earlier studies by this method missed too, as real boundaries in bulk metals resisted more than the calculated ones.", "results": {"r²SCAN": {"specific_resistance_fOhm_m2": 0.123, "conductance_per_fOhm_m2": 1.02, "perfect_crystal's_ballistic_conductance_per_fOhm_m2": 1.17, "percent_of_channels_reflected": 12.6, "program's_estimate_of_the_k_sum's_error_in_the_conductance_percent": 0.3}, "PBEsol": {"specific_resistance_fOhm_m2": 0.122, "conductance_per_fOhm_m2": 1.022, "perfect_crystal's_ballistic_conductance_per_fOhm_m2": 1.17, "percent_of_channels_reflected": 12.5, "program's_estimate_of_the_k_sum's_error_in_the_conductance_percent": 0.3}, "LAK": {"specific_resistance_fOhm_m2": 0.125, "conductance_per_fOhm_m2": 1.016, "perfect_crystal's_ballistic_conductance_per_fOhm_m2": 1.16, "percent_of_channels_reflected": 12.7, "program's_estimate_of_the_k_sum's_error_in_the_conductance_percent": 0.3}}, "range_across_methods_as_percent_of_their_mean": 2.6, "resistivity_that_one_such_boundary_across_a_line_every_10_nm_would_add_uOhm_cm": {"r²SCAN": 1.23, "PBEsol": 1.22, "LAK": 1.25}, "the_boundary": {"about": "In r²SCAN, for the clean boundary in the periodic bicrystal. A bond joins atoms within 3.05 Å. An atom is disturbed if its neighbours lie, as a root mean square, over a tenth of the shortest bond from their places in either grain.", "lattice_constants_A": [3.576, 3.576, 3.576], "energy_J_m2": 0.791, "excess_volume_A3_per_A2": 0.26, "repeat's_area_A2": 22.8, "the_boundary's_plane_is": "a mirror", "disturbed_atoms_per_nm2": 26.3, "net_bonds_missing_per_nm2": 13.1, "shortest_distances_A": {"bicrystal": {"Cu–Cu": 2.28}, "bulk": {"Cu–Cu": 2.53}}}, "its_electrons": {"method": "r²SCAN", "percent_reflected_at_0.15_eV_below_the_Fermi_level_at_it_and_0.15_eV_above": [12, 12, 13], "least_and_most_Bader_charge_e": {"between_the_crystals": {"Cu": [-0.03, 0.01]}, "in_the_lower_crystal": {"Cu": 0.0}}}, "structure": {"repeat_in_the_plane_A": [[2.5284, 0.0, 0.0], [1.2642, 9.0281, 0.0]], "lower_crystal": {"fills_the_heights_below_A": 3.136, "vectors_A": [[-2.5284, 0.0, 0.0], [-1.2642, -9.0281, 0.0], [0.0, -3.5404, 0.5007]], "atoms_A": [["Cu", 2.528, 1.77, 5.89]]}, "atoms_between_A": [["Cu", 2.528, 1.416, 3.384], ["Cu", 1.264, 6.903, 3.885], ["Cu", 1.264, 3.366, 4.389], ["Cu", 2.528, 8.852, 4.888], ["Cu", 2.528, 5.308, 5.39], ["Cu", 2.528, 1.782, 5.888], ["Cu", 1.264, 7.245, 6.384], ["Cu", 1.264, 3.729, 6.899], ["Cu", 1.264, 0.194, 7.377], ["Cu", 2.528, 5.629, 7.923], ["Cu", 2.528, 2.181, 8.396], ["Cu", 1.264, 7.571, 8.826], ["Cu", 1.264, 4.075, 9.477], ["Cu", 1.264, 0.612, 9.824], ["Cu", 2.528, 5.915, 10.545], ["Cu", 2.528, 2.57, 11.006], ["Cu", 1.264, 7.946, 11.139], ["Cu", 1.264, 4.455, 12.281], ["Cu", 1.264, 0.795, 12.281], ["Cu", 1.264, 7.946, 13.422], ["Cu", 2.528, 2.57, 13.555], ["Cu", 2.528, 5.915, 14.016], ["Cu", 1.264, 0.612, 14.737], ["Cu", 1.264, 4.075, 15.084], ["Cu", 1.264, 7.571, 15.735], ["Cu", 2.528, 2.181, 16.166], ["Cu", 2.528, 5.629, 16.638], ["Cu", 1.264, 0.194, 17.185], ["Cu", 1.264, 3.729, 17.662], ["Cu", 1.264, 7.245, 18.177], ["Cu", 2.528, 1.782, 18.673], ["Cu", 2.528, 5.308, 19.172], ["Cu", 2.528, 8.852, 19.673], ["Cu", 1.264, 3.366, 20.172], ["Cu", 1.264, 6.903, 20.676], ["Cu", 2.528, 1.416, 21.178]], "upper_crystal": {"fills_the_heights_above_A": 21.425, "vectors_A": [[2.5284, 0.0, 0.0], [1.2642, 9.0281, 0.0], [0.0, 3.5404, 0.5007]], "atoms_A": [["Cu", 1.264, 7.258, 18.171]]}}, "run_times": ["r²SCAN relaxation between two leads, in our DFT code (64 atoms): 9 s on one H200.", "r²SCAN transmission in our DFT code (96 atoms): 133 s on one H200.", "PBEsol transmission in our DFT code (96 atoms): 115 s on one H200.", "LAK transmission in our DFT code (96 atoms): 177 s on one H200."]}